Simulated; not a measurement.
{"formula": "TlSe", "space_group": "I4/mcm", "property": "the gap and the moments in a hybrid functional", "method": {"name": "a hybrid functional, starting from the crystal as relaxed in r²SCAN+rVV10", "program": "dft", "settings": {"hybrid": "B3LYP"}, "run_in": "B3LYP", "as_run": ["The DFT code calculated the crystal as relaxed in r²SCAN+rVV10, with no atom moved, in B3LYP, which has 20% exact exchange at every range, with parameters fitted to molecules."], "in_general": "Bands and any moments are made self-consistent in the hybrid from the ground state's magnetic order, with atoms held and without spin–orbit coupling. The less a crystal screens, the more exact exchange it needs. In our tests against 125 nonmagnetic solids' measured gaps, HSE06 was mostly nearer where PBE0 gave under 5 eV, which averaged 0.5 too wide. PBE0 was nearer above. Beyond 6.5 eV both fell short. The DFT code gives the levels and the moments, and our own scripts find the band edges among them.", "caveats": ["Spin–orbit coupling, which is left out, may narrow or close this gap. In our tests on 202 insulators with thallium, pooled over methods from PBE and r²SCAN to hybrids and G₀W₀, it took 0.15 eV off the gap in the median, and up to 1.0."]}, "notes": ["The DFT code calculated the crystal as relaxed in r²SCAN+rVV10, with no atom moved, in B3LYP, which has 20% exact exchange at every range, with parameters fitted to molecules."], "structure": {"cell": {"a": 8.023, "c": 7.027}, "sites": [["Tl", "4a", 0, 0, 0.25], ["Tl", "4b", 0, 0.5, 0.25], ["Se", "8h", 0.1802, 0.6802, 0]], "relaxed_in": "r²SCAN+rVV10", "starting_structure": "a measured one from the Crystallography Open Database"}, "values": {"band_gap_by_B3LYP_in_eV": 0.88}, "notes_on_the_results": {"notes": ["Band gap (B3LYP): 0.88 eV, indirect, from the zone-boundary point k = (1, 0, 0) to a point near k = (0.5, 0.5, 0.26). The least direct gap is 1.53 eV, at a point near k = (0, 0, 0.86). Spin–orbit coupling, which is left out, may narrow or close this gap. In our tests on 202 insulators with thallium, pooled over methods from PBE and r²SCAN to hybrids and G₀W₀, it took 0.15 eV off the gap in the median, and up to 1.0. r²SCAN+rVV10's own gap is 0.14 eV, and its least direct gap is 0.81 eV. Here k is in the reciprocal axes of the conventional cell."]}, "run_times": {"this_calculation": ["B3LYP single point (8 atoms, 4×4×4 k-mesh): 17 s on 16 vCPUs (AMD EPYC).", "B3LYP single point with band energies, 3 runs (8 atoms, 4×4×4 k-mesh): from 64 s (bands at 3 k-points) to 2.0 min (bands at 9 k-points) on 16 vCPUs, summing to 4.8 min.", "Together these used 81 vCPU-minutes."]}}